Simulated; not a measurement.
{"formula": "BaBe2CdH8", "space_group": "P-3m1", "property": "relaxed structure and formation energy", "method": {"name": "r²SCAN", "program": "dft", "known_error": "On compounds other than oxides and halides in our tests, it missed measured formation enthalpies by 0.06 eV per atom and volumes by 1.6% on average. Its competing phases and elements may have used any of our builds. Put on one zero, their energies agreed within 0.13 meV per atom in nine of ten, but about one magnetic run in fifty ended in another state."}, "notes": ["A learned potential took the relaxation's first steps, and DFT finished it. No distortion of lower symmetry was looked for, except any that an order of spins or orbitals brings, so the crystal may be unstable against one.", "The hull is built from a list of measured and predicted phases of these elements, in the same method. Most of those were relaxed by a learned potential and then loosely by DFT, which in a few left the potential's cell as it was.", "The formation energy leaves out zero-point energy, which matters with so much hydrogen.", "A label such as H1 counts that element's sites, in the structure's order.", "The formation energy is relative to bcc Ba, hcp Be, hcp Cd and H₂ molecules.", "Our list of phases has no other structure of this formula, so none was compared.", "The gap in r²SCAN is typically 20 to 30% too narrow, by our tests."], "values": {"formation_energy_eV_per_atom": -0.202, "energy_above_hull_meV_per_atom": 84, "cohesive_energy_eV_per_atom": 2.65, "band_gap_eV": 3.87, "gap_is_direct": false, "least_direct_gap_eV": 3.89, "density_g_per_cm3": 3.04, "volume_Å3_per_atom": 12.55, "magnetic_order": "none", "dimensions_of_bonding": 3, "is_polar": false, "nearest_neighbours_Å": {"Be–H": 1.43, "Cd–H": 1.98, "Ba–H": 2.72}, "neighbours": {"Ba": "12 H (6 at 2.72 and 6 at 2.86 Å)", "Be": "4 H (3 at 1.43 and 1 at 1.45 Å) [BeH₄ tetrahedron]", "Cd": "6 H at 1.98 Å [CdH₆ octahedron, angles 80 to 100°]", "H1": "1 Be at 1.45 Å and 3 Ba at 2.86 Å", "H2": "1 Be at 1.43 Å, 1 Cd at 1.98 Å and 1 Ba at 2.72 Å"}, "shortest_distances_of_other_pairs_Å": {"Be–Cd": 3.33, "Ba–Be": 3.39, "Ba–Cd": 3.61}, "lowest_mixture_of_other_formulas": [{"formula": "BaBeH4", "space_group": "Pnma", "share_of_atoms": 0.5, "formation_energy_eV_per_atom": -0.528, "structure_is_by_analogy": true}, {"formula": "BeH2", "space_group": "Ibam", "share_of_atoms": 0.25, "formation_energy_eV_per_atom": -0.09, "structure_is_from": "the Materials Project"}, {"formula": "H2", "share_of_atoms": 0.167}, {"formula": "Cd", "share_of_atoms": 0.083}], "energy_above_that_mixture_meV_per_atom": 84}, "structure": {"cell": {"a": 4.905, "c": 7.23}, "sites": [["Ba", "1a", 0, 0, 0], ["Be", "2d", "1/3", "2/3", 0.2566], ["Cd", "1b", 0, 0, 0.5], ["H", "2d", "1/3", "2/3", 0.0561], ["H", "6i", 0.1724, 0.8276, 0.3166]], "relaxed_in": "r²SCAN", "before_relaxation": {"source": "a calculated one from the Alexandria database", "space_group": "P-3m1", "cell": {"a": 4.905, "c": 7.26}, "sites": [["Ba", "1a", 0, 0, 0], ["Be", "2d", "1/3", "2/3", 0.2546], ["Cd", "1b", 0, 0, 0.5], ["H", "2d", "1/3", "2/3", 0.055], ["H", "6i", 0.1726, 0.8274, 0.3157]]}}, "notes_on_the_results": {"notes": ["Through its 12 H, Ba shares faces with 2 Cd, and edges with 6 Ba and 6 Be. Through its 4 H, Be shares edges with 3 Ba, and corners with 3 Cd. Through its 6 H, Cd shares faces with 2 Ba, and corners with 6 Be.", "No moments survive from a start with parallel spins.", "The band gap is indirect, from a point near k = (0.11, 0.11, 0.5) to a point near k = (0.18, 0, 0.44). At their nearest, the two edges' k-points lie 0.15 Å⁻¹ apart. The least direct gap lies at a point near k = (0.11, 0.11, 0.5). Here k is in the reciprocal axes of the conventional cell."]}, "run_times": {"relaxation_and_ground_state": ["The learned potential PET-MAD, first guess at the structure, which DFT may not use (12 atoms): 11 s on 4 vCPUs (AMD EPYC).", "r²SCAN single point, 2 runs (12 atoms): 7 s (72 k-points, spin-polarised) and 18 s (288 k-points) on 4 vCPUs (Intel Xeon).", "r²SCAN relaxation (12 atoms, 72 k-points, 6 steps): 16 s on 4 vCPUs (Intel Xeon).", "r²SCAN single point with band energies, 2 runs (12 atoms, 72 k-points): 7 s (bands at 34 k-points) and 10 s (bands at 69 k-points) on 4 vCPUs (Intel Xeon).", "Together these used 4.6 vCPU-minutes."]}}